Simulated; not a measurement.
{"formula": "Cs2ReBr5F", "space_group": "I4mm", "property": "magnetic ordering temperature, exchange couplings and magnons", "method": {"name": "r²SCAN+rVV10 fit to collinear orders' energies, with a classical Monte Carlo", "program": "The DFT code and UppASD 6.0.2", "known_error": "On insulators in our tests, it came within a quarter of the measured ordering temperature for 8 of 17, and was mostly too high."}, "notes": ["The couplings are from the energies of collinear orders, with the relaxed crystal held. 10 runs were made, in cells of up to 36 atoms. The k-meshes have 9 to 27 points.", "The Curie–Weiss temperature is much rougher than an ordering temperature, and can have the wrong sign where couplings compete.", "A coupling's neighbours are the number of such pairs that an atom of its first site has, on average.", "With the same couplings, quantum spins S would have mean-field and Curie–Weiss temperatures (S + 1)/S times as large as these classical ones.", "The values leave out spin–orbit coupling.", "The remaining notes are on the crystal's structure and ground state.", "Without a U, the gap in r²SCAN+rVV10 of a compound with moments on an open d shell can be several times too narrow.", "The magnetic orders were compared without spin–orbit coupling, which is strong on Re, and can change which is lowest.", "r²SCAN+rVV10 can choose the wrong magnetic order, or give one to a crystal that really has none."], "caution": "Some of these results are doubtful; see the notes after them.", "structure": {"cell": {"a": 7.436, "c": 10.583}, "sites": [["Cs", "4b", 0, 0.5, 0], ["Re", "2a", 0, 0, 0.2474], ["Br", "2a", 0, 0, 0.0095], ["Br", "8c", 0.2399, 0.2399, 0.2512], ["F", "2a", 0, 0, 0.4314]], "relaxed_in": "r²SCAN+rVV10", "starting_structure": "a calculated one from the Alexandria database"}, "values": {"neel_temperature_K": 10.0, "mean_field_temperature_K": 25, "curie_weiss_temperature_K": -43, "model_keeps_the_order": true, "magnon_bandwidth_meV": 5.8, "fastest_magnon_speed_km_per_s": 4.6, "mean_spins_with_what_they_induce_μB": {"Re": 3.0}, "chief_couplings": [{"pair": "Re–Re", "distance_Å": 7.44, "neighbours": 4, "spins": "opposed", "J_meV": -1.58}, {"pair": "Re–Re", "distance_Å": 7.46, "neighbours": 8, "spins": "half opposed", "J_meV": -0.58}]}, "ground_state": {"method": "r²SCAN+rVV10", "program": "dft", "energy_above_hull_meV_per_atom": 32, "magnetic_order": "antiferromagnetic"}, "notes_on_the_results": {"notes": ["They are fitted to E = −Σ J e·e over pairs of unit vectors, so a positive J favours parallel spins. There are 2 couplings, out to 7.5 Å, which take in those of longer bonds. The fit misses the energies by 0.02 meV per spin, where those energies span 8.7 meV per spin.", "All of one atom's couplings add up to: Re +6.34 meV. In such a sum each counts as positive where it favours this order. In the model, parallel spins lie 8.7 meV per spin above this order, with the structure held.", "In the model this order is stable against every small turn, so no spiral, canting or other order lies lower.", "In one direction its order has next to no stiffness, since its layers or chains are hardly coupled or since couplings cancel, and a lone layer or chain of such spins never quite orders. So the Monte Carlo's figure is only an estimate: the temperature at which the order spreads across the finite sample that was simulated, or across one of its layers. Whether and where the real crystal orders would depend on its anisotropy and on quantum fluctuations, which are left out.", "The magnons are from linear spin-wave theory without anisotropy. The long waves' speed in the slowest direction couldn't be settled."]}, "run_times": {"this_property": ["r²SCAN+rVV10 single point, 8 runs (spin-polarised): from 13 s (18 atoms, 18 k-points) to 38 s (36 atoms, 12 k-points) on 16 vCPUs (Intel Xeon), summing to 2.8 min.", "r²SCAN+rVV10 single point, 2 runs (18 atoms, 3×3×3 k-mesh, spin-polarised): 31 to 36 s each on 4 vCPUs (Intel Xeon).", "UppASD, classical Heisenberg Monte Carlo temperature scan with the model's ground state and spin waves (2 spins and 12 couplings per cell, supercells of some thousands of spins): 25 s on 16 vCPUs (Intel Xeon).", "Together these used 56 vCPU-minutes."]}}